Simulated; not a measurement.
{"formula": "Ti5Co4In", "space_group": "P4/mmm", "property": "magnetocrystalline anisotropy and orbital moments", "method": {"name": "r²SCAN with spin–orbit coupling, in the projected form, by second variation, summed by tetrahedra", "program": "dft", "known_error": "On 20 ferromagnetic metals in our tests, given their measured structures and orders, it had the measured easy direction for 16 and the anisotropy constant within a factor of two for 10, but another order can reverse its sign. r²SCAN has no unique form for spins that can tilt. On 60 random magnets with small cells, in the DFT code but with smearing, older PAW data and coarser k-meshes, the spin–orbit part in its multicollinear form, which we trust less, differed from the projected form's by a median of 21%, and had the other sign for 6. In the projected form, second variation came within 10% of self-consistent runs for 56 of the 58 of those that had both."}, "notes": ["The anisotropy is for 0 K, and includes the dipolar energy. We haven't tested the orbital moments against measurements.", "An element's sites are numbered as they come in the structure.", "The remaining notes are on the crystal's structure and ground state.", "r²SCAN puts the magnetic metals Cr, Fe and Co too low in energy beside many of their compounds, so one that has been made can seem unstable, most of all where that element is among its competing phases.", "r²SCAN can give a metal moments that are too large, or that the real one lacks, and can choose the wrong order."], "caution": "The crystal's structure or ground state is in some doubt; see the notes after the results.", "values": {"anisotropy_constant_MJ_per_m3": -0.25, "anisotropy_energy_meV_per_magnetic_atom": -0.056, "easy_plane_at_right_angles_to": "c", "direction_is_clear_of_the_k_point_error": true, "field_that_turns_it_out_of_the_plane_T": 1.9, "spin_magnetisation_T": 0.33, "orbital_moments_μB": {"spins along c": {"Ti1": -0.012, "Ti2": -0.012, "Ti3": 0.003, "Co1": 0.042, "Co2": 0.043}, "spins along a": {"Ti1": -0.011, "Ti2": -0.012, "Ti3": 0.006, "Co1": 0.042, "Co2": 0.044}}}, "structure": {"cell": {"a": 2.973, "c": 16.426}, "sites": [["Ti", "1a", 0, 0, 0], ["Ti", "2g", 0, 0, 0.1827], ["Ti", "2g", 0, 0, 0.3661], ["Co", "2h", 0.5, 0.5, 0.0912], ["Co", "2h", 0.5, 0.5, 0.2719], ["In", "1d", 0.5, 0.5, 0.5]], "relaxed_in": "r²SCAN", "starting_structure": "a calculated one from the Alexandria database"}, "ground_state": {"method": "r²SCAN", "program": "dft", "energy_above_hull_meV_per_atom": 28, "magnetic_order": "ferromagnetic", "kind_of_order_is_decided_in_this_method": false}, "notes_on_the_results": {"notes": ["Spin–orbit coupling is added to the collinear state by second variation. In r²SCAN the spin moments within atomic spheres are Ti1 −0.28, Ti2 −0.31, Ti3 0.09, Co1 1.38, Co2 1.44 μB. The magnetic atoms are taken to be those of Co1 and Co2.", "The spins lie in the plane at right angles to c. Along c they cost 0.056 meV per magnetic atom more, so K = −0.249 MJ/m³, to within about 0.014 from the k-points and how they are summed.", "In meV per magnetic atom, the energy along a less that along c is made of −0.050 from spin–orbit coupling in second variation with smearing, −0.003 from removing the smearing and −0.003 from the dipolar fields between the atoms (without a sample's shape). Half the change in each element's spin–orbit energy is Ti +0.001, Co −0.012, In −0.038. That splits what two elements cause together equally between them, and would add up to the first part if second order were exact.", "Orbital moments are means over a site's atoms, projected on orthogonalised (Löwdin) atomic orbitals, in second variation, and positive where parallel to the atom's spin.", "As a magnet it has no easy axis, and so no magnetic hardness.", "The dipolar part is summed over the spin density of the run without spin–orbit coupling. It leaves out each atom's field on itself, taking an atom to be all the points that lie nearest to it.", "In its projected form, r²SCAN sees the spin density only along the direction that is being tested, so a tilt of the spins away from that direction has no exchange field.", "The finest k-mesh has 4,056 points. The directions' energies are summed on it by tetrahedra, which have no smearing but converge more slowly with the k-mesh. The density, the spin and orbital moments and the elements' shares have a Gaussian smearing of 0.1 eV. The PAW data and the cutoff, of 561 eV, are the defaults of the DFT code.", "The remaining notes are on the crystal's structure and ground state.", "The magnetic order is undecided, since the lowest states are too close to rank with confidence."]}, "run_times": {"this_property": ["r²SCAN single point (10 atoms, 507 k-points, spin-polarised): 50 s on 4 vCPUs (Intel Xeon).", "NumPy and SciPy, dipolar sum over the spin density: 9 s on 4 vCPUs (Intel Xeon).", "r²SCAN single point with force-theorem magnetic anisotropy, continued from the converged state (10 atoms, 507 k-points, 4,056-point k-mesh for the non-self-consistent bands, spin-polarised): 8.9 min on 4 vCPUs (Intel Xeon).", "Together these used 40 vCPU-minutes."]}}